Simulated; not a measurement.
{"formula": "ZnSnSbAs", "space_group": "R3m", "property": "lattice thermal conductivity", "of": {"temperature_K": 300}, "method": {"name": "the phonons' Boltzmann equation with three-phonon, four-phonon and isotope scattering but none by electrons, and wave-like tunnelling between branches, on forces from r²SCAN+rVV10", "program": "The DFT code, phono3py 4.13 and FourPhonon 1.3, with our own scripts for the force constants", "known_error": "In our test of r²SCAN near 300 K on 44 crystals that are bonded in three dimensions, it lay typically 13% above single crystals' measured values and 50% above polycrystals', and one in ten was off by a factor of 2. None of those was a metal or a magnet, or held hydrogen."}, "notes": ["Sb and As are ordered here on sites with like surroundings, over which a real sample may mix them at random. The conductivity is the ordered model's. Scattering by disorder is left out, so the disordered alloy's may be several times lower, above all where it mixes unlike masses.", "The conductivity is a mean over directions, for the perfect lattice as it is at 0 K, whether or not that survives to this temperature.", "The force constants were fitted to the forces in 150 randomly displaced supercells, without the long-range forces of Born charges, for which the crystal's gap in r²SCAN+rVV10 is too narrow.", "The strongest bonds set the cubic forces' share, which says little of a loosely held atom.", "The carriers' medians are weighted by the heat that each mode carries, and that of the free path needn't be the product of the other two. These medians follow whichever modes still carry the heat, so more scattering can raise them.", "The carriers' speed along a direction is only its part that way, and the figures that name no direction are of the mean.", "Branches are counted from the lowest at each wavevector.", "The phonons' mesh has 3,249 wavevectors, and a listed mode's share of the heat is that of all its equivalent wavevectors together. The modes nearest Γ also stand for the longer waves that the mesh misses, so their shares, and those of the lowest frequencies, depend on the mesh.", "The grains' walls are taken to scatter every phonon. The values by axis within one grain have the bulk crystal's tunnelling.", "As calculated, the crystal has no gap, or one of under 0.1 eV. Heat that electrons carry, which is most of a good metal's, is left out, and so is their scattering of phonons.", "The heat capacity and the diffusivity too are the vibrations' alone.", "Wavevectors q are in the reciprocal axes of the conventional cell.", "The values leave out spin–orbit coupling."], "caution": "The crystal's structure or ground state is in some doubt; see the notes after the results.", "structure": {"cell": {"a": 4.262, "c": 21.247}, "sites": [["Zn", "3a", 0, 0, 0], ["Sn", "3a", 0, 0, 0.4716], ["Sb", "3a", 0, 0, 0.8686], ["As", "3a", 0, 0, 0.3502]], "relaxed_in": "r²SCAN+rVV10", "starting_structure": "a calculated one from the Alexandria database"}, "values": {"conductivity_W_per_m_K": 11, "conductivity_by_axis_W_per_m_K": {"a": 13, "b": 13, "c": 6.4}, "isotopically_pure_conductivity_W_per_m_K": 11, "conductivity_in_100_nm_grains_W_per_m_K": 5.2, "conductivity_by_axis_within_one_100_nm_grain_W_per_m_K": {"a": 6.3, "b": 6.3, "c": 3.0}, "frequency_below_which_heat_is_carried_in_100_nm_grains_cm-1": {"50%": 50, "90%": 96}, "percent_of_heat_by_the_lowest_three_branches_in_100_nm_grains": 67, "lattice_thermal_diffusivity_mm2_per_s": 7.8, "isochoric_heat_capacity_MJ_per_m3_K": 1.42, "heat_carriers": {"median_free_path_nm": 120, "median_speed_km_per_s": 1.9, "median_lifetime_ps": 69, "percent_of_heat_capacity_that_carries_half_the_heat": 1.6}, "heat_carriers_along_the_best_direction": {"median_speed_km_per_s": 1.5, "median_lifetime_ps": 67, "percent_of_heat_capacity_that_carries_half_the_heat": 1.1}, "heat_carriers_along_the_worst_direction": {"median_speed_km_per_s": 1.2, "median_lifetime_ps": 74, "percent_of_heat_capacity_that_carries_half_the_heat": 0.75}, "frequency_below_which_heat_is_carried_cm-1": {"50%": 38, "90%": 72}, "percent_of_heat_by_frequency_cm-1": {"0 to 10": 5, "10 to 20": 11, "20 to 30": 21, "30 to 40": 17, "40 to 50": 15, "50 to 60": 11, "60 to 70": 8, "70 to 80": 4, "80 to 90": 2, "90 to 100": 1, "over 100": 4}, "percent_of_heat_by_branch": {"1": 30, "2": 32, "3": 19, "4": 8, "5": 8, "6": 2, "7 to 12": 1}, "modes_that_carry_the_most_heat": [{"branch": 3, "at": "q = (1/19, 0, 0)", "equivalent_wavevectors": 6, "frequency_cm-1": 20, "speed_km_per_s": 4.2, "lifetime_ps": 250, "percent_of_heat": 4.5}, {"branch": 2, "at": "q = (1/19, 0, 0)", "equivalent_wavevectors": 6, "frequency_cm-1": 11, "speed_km_per_s": 2.3, "lifetime_ps": 800, "percent_of_heat": 4.5}, {"branch": 1, "at": "q = (1/19, 0, 0)", "equivalent_wavevectors": 6, "frequency_cm-1": 9, "speed_km_per_s": 1.9, "lifetime_ps": 820, "percent_of_heat": 3.2}, {"branch": 1, "at": "q = (0, 1/19, 1/3)", "equivalent_wavevectors": 6, "frequency_cm-1": 12, "speed_km_per_s": 1.8, "lifetime_ps": 560, "percent_of_heat": 1.8}, {"branch": 3, "at": "q = (1/19, 1/19, 1/3)", "equivalent_wavevectors": 12, "frequency_cm-1": 37, "speed_km_per_s": 3.6, "lifetime_ps": 79, "percent_of_heat": 1.6}, {"branch": 3, "at": "q = (1/19, 1/19, 0)", "equivalent_wavevectors": 6, "frequency_cm-1": 34, "speed_km_per_s": 3.7, "lifetime_ps": 120, "percent_of_heat": 1.4}, {"branch": 1, "at": "q = (1/19, 0, 1/3)", "equivalent_wavevectors": 6, "frequency_cm-1": 16, "speed_km_per_s": 2.2, "lifetime_ps": 280, "percent_of_heat": 1.4}, {"branch": 3, "at": "q = (1/19, 0, 1/3)", "equivalent_wavevectors": 6, "frequency_cm-1": 26, "speed_km_per_s": 3.6, "lifetime_ps": 98, "percent_of_heat": 1.3}], "heat_capacity_weighted_anharmonic_linewidth_percent_of_frequency": 1.2, "cubic_forces_at_classical_thermal_displacements_percent_of_harmonic": 18, "four_phonon_percent_of_heat_carrying_phonons_scattering": 14, "tunnelling_percent_of_conductivity": 0}, "ground_state": {"method": "r²SCAN+rVV10", "program": "dft", "energy_above_hull_meV_per_atom": 40, "magnetic_order": "none"}, "notes_on_the_results": {"notes": ["The conductivity would be 18% higher without four-phonon scattering, and 2% lower in the relaxation-time approximation.", "Our own correction for the longest sound waves, which phono3py's mesh samples poorly, gives 9% of the conductivity.", "By the fitted force constants, the lowest optical mode at Γ is 41 cm⁻¹, moving the atoms mostly perpendicular to c, with 32% of its kinetic energy on Zn, 31% on As, 19% on Sb and 18% on Sn; and the lowest mode of the waves that double the cell, at q = (0, 0, 3/2), is 28 cm⁻¹, moving the atoms mostly perpendicular to c, with 38% of its kinetic energy on Sn, 35% on Sb, 14% on As and 12% on Zn. Under 40 cm⁻¹ the fit can be off by tens of cm⁻¹, and can hide a weak instability.", "A separate calculation of its harmonic spectrum, by frozen waves, found no imaginary mode at its own wavevectors.", "The remaining notes are on the crystal's structure and ground state.", "In r²SCAN+rVV10, a gap as narrow as this crystal's is often half the real one, or less."]}, "run_times": {"this_property": ["Drawing of randomly displaced supercells: 1 s on 4 vCPUs (Intel Xeon).", "r²SCAN+rVV10 single point, 150 runs: from 10 s (16 atoms, 36 k-points) to 50 s (28 atoms, 3×3×3 k-mesh) on 16 vCPUs, summing to 49 min.", "r²SCAN+rVV10 single point, 4 runs (16 atoms, 3×3×3 k-mesh): 24 to 25 s each on 4 vCPUs (AMD EPYC), summing to 98 s.", "phono3py and FourPhonon, phonon Boltzmann transport with three-phonon scattering and randomly sampled four-phonon processes, after a fit of force constants to given forces (4 atoms, 3,249 three-phonon q-points): 2.0 min on 16 vCPUs (Intel Xeon).", "Together these used 14 vCPU-hours."]}}